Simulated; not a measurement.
{"formula": "Eu2(CN2)F2", "space_group": "P-3m1", "property": "band gap", "method": {"name": "HSE06, without phonons or spin–orbit coupling", "program": "our DFT code", "known_error": "In our tests on three rock-salt chalcogenides of divalent europium, HSE06's gap was 1 to 1.5 eV narrower than the measured one, and we have no test on its other compounds."}, "notes": ["With divalent europium this gap depends on the code: VASP's is usually about 0.3 eV narrower than our DFT code's.", "HSE06 with spin–orbit coupling isn't set up here for magnets.", "The remaining notes are on the crystal's structure and ground state.", "r²SCAN can make the volume of a compound of divalent Eu 5% too small.", "r²SCAN puts europium's filled 4f states too high, so the real gap may be much wider than r²SCAN's.", "r²SCAN can choose the wrong magnetic order, or give one to a crystal that really has none."], "caution": "The crystal's structure or ground state is in some doubt; see the notes after the results.", "structure": {"cell": {"a": 4.012, "c": 8.296}, "sites": [["Eu", "2d", "1/3", "2/3", 0.2945], ["C", "1a", 0, 0, 0], ["N", "2c", 0, 0, 0.1486], ["F", "2d", "1/3", "2/3", 0.5948]], "relaxed_in": "r²SCAN", "starting_structure": "a calculated one, made by putting other elements into a structure from the Materials Project or the Crystallography Open Database and relaxing it with the learned potential PET-OMat"}, "values": {"band_gap_eV": 2.18, "gap_type": "direct", "valence_top_at": "Γ", "conduction_bottom_at": "Γ", "least_direct_gap_eV": 2.18, "band_gap_with_spin_orbit_eV": null}, "ground_state": {"method": "r²SCAN", "program": "our DFT code", "energy_above_hull_meV_per_atom": 13, "band_gap_eV": 0.34, "magnetic_order": "ferromagnetic", "kind_of_order_is_decided_in_this_method": false}, "notes_on_the_results": {"notes": ["Both edges belong to the majority spin.", "The remaining notes are on the crystal's structure and ground state.", "The magnetic order is undecided, since the lowest states are too close to rank with confidence."]}, "run_times": {"this_property": ["Our DFT code, HSE06 single point with band energies (7 atoms, 75 k-points, bands at 6 k-points, spin-polarised): 39 s on 16 vCPUs (Intel Xeon)."]}}